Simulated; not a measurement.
{"material": "amorphous Y₂O₃ on monolayer MoS₂", "family": "amorphous insulators on monolayer channels", "design": {"channel": "MoS2", "host": "Y", "guest": null, "share": 0.3, "nitrogen": 0}, "what": "one periodic stack of amorphous Y₂O₃ and monolayer MoS₂, with two interfaces", "formula": "Mo12Y44H8O70S24", "method": "A stack is periodic, with one perfect trigonal prismatic sheet of 12 formula units between the two faces of a film of the insulator. The film was melted and quenched alone by the learned potential PET-MAD, with every mass set to 25 u, and four hydrogens on each face, which extra anions balance (two H₂O in an oxide). Restraints kept it within 21 Å, the anions apart, and each hydrogen on an anion near its face. That potential, with D3's dispersion, laid the sheet on the film and set the stack's height. Then r²SCAN+rVV10 relaxed its atoms for up to about eight steps at Γ, and r²SCAN at one other k-point lined up the sheet and the film's middle by the potentials at their atoms. The insulator's edges are medians over 6 cells of the glass alone, which PET-MAD quenched and r²SCAN relaxed. They are from PBE0 with 1/ε∞ of exact exchange, in one snapshot of PET-MAD's zero-point and 300 K vibrations. The sheet is cut from the 2H crystal, as r²SCAN+rVV10 relaxes that. Its edges are the free sheet's in HSE06, each moved as spin–orbit coupling moves r²SCAN's. The code is our DFT code, but for the crystal, the spin–orbit shifts and the glass's ε∞, which are VASP's.", "check_against_measurements": {"summary": "This method failed its check, against 20 barriers for holes by photoemission on MoS₂ and WS₂ of one or more layers. A change of insulator was 1.31 eV off (root mean square), where 0.5 was allowed and predicting no change gives 1.28. The values were 1.0 eV off, and the worst, one each of TiO₂ and ZnO, 2.5 eV. Three changes of channel on silica were 0.95 eV off, against 0.57. Six conduction edges by internal photoemission were from 0.4 eV too low to 1.4 eV too high. These figures are from before hydrogen was tethered to the anions in the melt. The channel's gap, which the barrier for electrons subtracts, is unchecked, as are the density, the permittivity and the bonds.", "properties": {}}, "caveats": ["The barriers rest on the dipoles of the film's faces, which the potential and the assumed amount of hydrogen set, and the standard errors leave that out. The potential feels no long-range field, and nothing keeps a film unpolarised. So a stack's barriers are for the film's middle, between faces whose own can differ by 2 eV. An insulator that is grown on a sheet may meet it quite differently, and its screening of the sheet's gap isn't included.", "A stack has a gap if r²SCAN gives it over 0.3 eV at its one k-point. The others are averaged in, and the mean is unsound if they are the majority.", "By our own rule, a cell is partly crystallised if its cations' strongest Bragg peak is over half a perfect crystal's. Glassy ones have 0.15 to 0.4 of it, and some lie between.", "The hybrid's gaps of these glasses can miss those of real films by about 2 eV either way. Silica's is 9.9 eV against a measured 8.9 (Afanas'ev and Stesmans, 2000).", "The quick quench leaves defects in some films, such as molecules of water, or silicon with under four anions."], "caution": "Some of these results are doubtful; see the notes after them.", "this_stack": {"electron_barrier_ev": 3.529, "hole_barrier_ev": -0.154, "r2scan_gap_at_one_k_point_ev": 0.773}, "mean_of_all_stacks": {"electron_barrier_ev": 3.442, "hole_barrier_ev": -0.067, "percent_with_a_gap": 93.75}, "partly_crystallised": false, "strongest_bragg_peak_of_the_cations": 0.436, "closest_pair_across_without_hydrogen": {"atoms": "S–O", "angstrom": 2.75}, "hydrogens_on_no_anion": 0, "oxygens_with_two_or_more_hydrogens": 0, "quench_ps": 14.4, "structure_from_learned_potential": {"lattice_angstrom": [[11.0, 0.0, 0.0], [-5.5, 9.526, 0.0], [0.0, 0.0, 24.329]], "sites_fractional": [["Mo", 0.16, 0.6647, 0.066], ["S", 0.8252, 0.3283, 0.0027], ["S", 0.8295, 0.3307, 0.1267], ["Mo", 0.3247, 0.9975, 0.0657], ["S", 0.9945, 0.6687, 0.003], ["S", 0.9916, 0.6633, 0.1303], ["Mo", 0.1592, 0.1641, 0.0649], ["S", 0.8297, 0.8338, 0.0029], ["S", 0.825, 0.8317, 0.1305], ["Mo", 0.3251, 0.4991, 0.0642], ["S", 0.9937, 0.1639, 0.0009], ["S", 0.9951, 0.1667, 0.1293], ["Mo", 0.4927, 0.8318, 0.0652], ["S", 0.1596, 0.5003, 0.0006], ["S", 0.1607, 0.4983, 0.1291], ["Mo", 0.492, 0.3324, 0.0644], ["S", 0.1583, 0.9965, 0.002], ["S", 0.1613, 0.0006, 0.1302], ["Mo", 0.6599, 0.6671, 0.0648], ["S", 0.325, 0.3314, 0.0004], ["S", 0.3251, 0.3327, 0.1274], ["Mo", 0.8275, 0.9991, 0.066], ["S", 0.4931, 0.6659, 0.0008], ["S", 0.4917, 0.6646, 0.1287], ["Mo", 0.6576, 0.162, 0.0656], ["S", 0.3252, 0.8318, 0.0019], ["S", 0.3265, 0.832, 0.1295], ["Mo", 0.8261, 0.4994, 0.065], ["S", 0.4918, 0.1638, 0.0013], ["S", 0.4917, 0.1659, 0.129], ["Mo", 0.9939, 0.833, 0.0673], ["S", 0.66, 0.5, 0.0006], ["S", 0.6584, 0.5014, 0.1275], ["Mo", 0.9971, 0.3319, 0.0645], ["S", 0.6611, 0.9983, 0.0013], ["S", 0.6595, 0.9981, 0.1297], ["Y", 0.6138, 0.1602, 0.4724], ["O", 0.8886, 0.4322, 0.5713], ["O", 0.718, 0.5919, 0.6926], ["O", 0.9364, 0.921, 0.6497], ["O", 0.541, 0.0969, 0.3898], ["Y", 0.1776, 0.279, 0.3016], ["Y", 0.1228, 0.5523, 0.3321], ["Y", 0.2214, 0.7977, 0.7117], ["O", 0.3699, 0.3182, 0.6925], ["O", 0.263, 0.5055, 0.2867], ["Y", 0.0068, 0.8811, 0.8417], ["O", 0.1648, 0.5803, 0.7468], ["Y", 0.8431, 0.6151, 0.2503], ["O", 0.4305, 0.5234, 0.4976], ["O", 0.309, 0.0175, 0.5639], ["Y", 0.7738, 0.2008, 0.6097], ["O", 0.0222, 0.9535, 0.5327], ["Y", 0.1148, 0.5778, 0.5947], ["O", 0.9796, 0.6664, 0.4283], ["O", 0.2233, 0.4685, 0.618], ["Y", 0.9049, 0.7662, 0.7229], ["O", 0.9864, 0.0828, 0.2654], ["Y", 0.8112, 0.2511, 0.8804], ["O", 0.4552, 0.8856, 0.4737], ["O", 0.4519, 0.6034, 0.6817], ["Y", 0.7057, 0.9238, 0.8276], ["O", 0.9759, 0.8279, 0.2741], ["O", 0.8416, 0.3401, 0.7987], ["O", 0.6642, 0.2802, 0.6664], ["Y", 0.1253, 0.2637, 0.8381], ["O", 0.4595, 0.2466, 0.4736], ["O", 0.2531, 0.7987, 0.346], ["O", 0.9032, 0.1261, 0.8623], ["O", 0.7321, 0.4051, 0.4543], ["Y", 0.0881, 0.2653, 0.5682], ["Y", 0.768, 0.2181, 0.343], ["Y", 0.1291, 0.9115, 0.3408], ["O", 0.7046, 0.9774, 0.6418], ["Y", 0.4735, 0.5688, 0.3196], ["O", 0.2882, 0.1158, 0.3094], ["O", 0.164, 0.7883, 0.8677], ["O", 0.896, 0.6677, 0.8006], ["O", 0.2583, 0.0126, 0.6713], ["O", 0.8711, 0.4756, 0.8961], ["Y", 0.904, 0.0894, 0.4396], ["O", 0.4102, 0.3759, 0.254], ["O", 0.1315, 0.8901, 0.7655], ["O", 0.1499, 0.556, 0.4201], ["O", 0.0932, 0.2075, 0.7501], ["O", 0.4499, 0.1491, 0.7794], ["O", 0.1175, 0.4434, 0.5192], ["O", 0.7048, 0.3848, 0.2247], ["Y", 0.8988, 0.7901, 0.4697], ["O", 0.7691, 0.8941, 0.4805], ["Y", 0.2387, 0.1109, 0.5018], ["Y", 0.8196, 0.889, 0.3135], ["O", 0.5847, 0.1175, 0.5608], ["O", 0.5792, 0.7981, 0.2785], ["O", 0.8684, 0.1225, 0.5449], ["O", 0.0199, 0.6883, 0.6526], ["Y", 0.7885, 0.9001, 0.5743], ["Y", 0.4122, 0.2072, 0.3861], ["O", 0.6835, 0.6336, 0.4329], ["O", 0.7083, 0.6404, 0.3084], ["O", 0.1363, 0.4691, 0.8576], ["Y", 0.4239, 0.2067, 0.6234], ["O", 0.7951, 0.6661, 0.5481], ["Y", 0.7748, 0.5192, 0.6206], ["Y", 0.2472, 0.4332, 0.4452], ["Y", 0.4983, 0.9075, 0.3409], ["O", 0.3458, 0.7886, 0.6442], ["Y", 0.4254, 0.8938, 0.5645], ["Y", 0.0004, 0.551, 0.8179], ["O", 0.5902, 0.0909, 0.2814], ["O", 0.3277, 0.4367, 0.7901], ["O", 0.7011, 0.0285, 0.7472], ["O", 0.463, 0.8076, 0.875], ["Y", 0.8971, 0.0643, 0.7054], ["Y", 0.3921, 0.9757, 0.8366], ["O", 0.5626, 0.7217, 0.7794], ["O", 0.794, 0.8176, 0.8832], ["O", 0.5476, 0.7606, 0.5622], ["O", 0.2306, 0.9872, 0.4255], ["Y", 0.5272, 0.5156, 0.741], ["Y", 0.6589, 0.2024, 0.7534], ["Y", 0.2328, 0.7863, 0.4438], ["O", 0.9526, 0.9301, 0.3865], ["Y", 0.9518, 0.4621, 0.4754], ["Y", 0.5345, 0.8274, 0.7006], ["O", 0.4559, 0.6984, 0.3831], ["Y", 0.2525, 0.1258, 0.7484], ["Y", 0.4361, 0.5362, 0.595], ["Y", 0.3343, 0.6302, 0.8143], ["O", 0.6038, 0.3386, 0.3371], ["O", 0.9154, 0.5289, 0.3125], ["O", 0.1773, 0.7404, 0.5347], ["O", 0.8806, 0.9173, 0.7734], ["O", 0.1859, 0.0995, 0.842], ["O", 0.9821, 0.258, 0.6536], ["O", 0.742, 0.0107, 0.3619], ["Y", 0.1026, 0.8924, 0.6035], ["Y", 0.6032, 0.4708, 0.4995], ["Y", 0.7685, 0.5353, 0.378], ["O", 0.8319, 0.2423, 0.4366], ["O", 0.0114, 0.3092, 0.3404], ["O", 0.277, 0.2527, 0.5748], ["Y", 0.5539, 0.7451, 0.4657], ["O", 0.5626, 0.4258, 0.5883], ["Y", 0.5042, 0.2226, 0.2613], ["O", 0.6179, 0.0896, 0.8496], ["O", 0.1225, 0.2158, 0.4688], ["O", 0.3352, 0.3679, 0.3723], ["Y", 0.2011, 0.4072, 0.7049], ["O", 0.3955, 0.8497, 0.7684], ["H", 0.0138, 0.0321, 0.2405], ["H", 0.5678, 0.8162, 0.2407], ["H", 0.4039, 0.4132, 0.219], ["H", 0.7528, 0.3438, 0.2059], ["H", 0.7392, 0.7167, 0.8843], ["H", 0.1679, 0.7581, 0.9045], ["H", 0.8762, 0.5344, 0.926], ["H", 0.4623, 0.7948, 0.914]]}, "structure_after_r2scan": {"lattice_angstrom": [[11.0, 0.0, 0.0], [-5.5, 9.526, 0.0], [0.0, 0.0, 24.329]], "sites_fractional": [["Mo", 0.1266, 0.6477, 0.0656], ["S", 0.7906, 0.3117, 0.0007], ["S", 0.7969, 0.3143, 0.1271], ["Mo", 0.2926, 0.9817, 0.0659], ["S", 0.9608, 0.651, 0.002], ["S", 0.9582, 0.646, 0.1299], ["Mo", 0.1264, 0.1478, 0.0645], ["S", 0.7952, 0.8169, 0.0025], ["S", 0.7918, 0.8144, 0.1308], ["Mo", 0.2926, 0.4821, 0.0641], ["S", 0.9593, 0.1458, 0.0001], ["S", 0.9619, 0.1506, 0.1291], ["Mo", 0.4603, 0.815, 0.0656], ["S", 0.1271, 0.4839, 0.9995], ["S", 0.1265, 0.4801, 0.1289], ["Mo", 0.4601, 0.3157, 0.0644], ["S", 0.1255, 0.9794, 0.0011], ["S", 0.127, 0.9837, 0.1302], ["Mo", 0.6269, 0.6493, 0.0647], ["S", 0.2929, 0.3149, 0.9999], ["S", 0.2923, 0.3153, 0.128], ["Mo", 0.7938, 0.9822, 0.0662], ["S", 0.4606, 0.6495, 0.0005], ["S", 0.4593, 0.6471, 0.1292], ["Mo", 0.6261, 0.1467, 0.0658], ["S", 0.2934, 0.8155, 0.0018], ["S", 0.2933, 0.8146, 0.1299], ["Mo", 0.7929, 0.4811, 0.0644], ["S", 0.4593, 0.1469, 0.0012], ["S", 0.4603, 0.1501, 0.13], ["Mo", 0.9601, 0.816, 0.0669], ["S", 0.6272, 0.4826, 1.0], ["S", 0.6268, 0.4834, 0.1279], ["Mo", 0.9619, 0.3149, 0.0634], ["S", 0.6277, 0.9814, 0.0014], ["S", 0.6264, 0.9811, 0.1304], ["Y", 0.624, 0.1668, 0.4729], ["O", 0.8973, 0.4358, 0.572], ["O", 0.729, 0.5901, 0.6953], ["O", 0.94, 0.9174, 0.6511], ["O", 0.5524, 0.1073, 0.3896], ["Y", 0.1893, 0.2888, 0.3022], ["Y", 0.1338, 0.562, 0.3317], ["Y", 0.2326, 0.8016, 0.7108], ["O", 0.3789, 0.3194, 0.6931], ["O", 0.2751, 0.5157, 0.2862], ["Y", 0.0183, 0.8861, 0.8423], ["O", 0.1756, 0.5833, 0.7472], ["Y", 0.8495, 0.6215, 0.2522], ["O", 0.4383, 0.5268, 0.4972], ["O", 0.3162, 0.0196, 0.564], ["Y", 0.7833, 0.2052, 0.6092], ["O", 0.0303, 0.9601, 0.5334], ["Y", 0.1239, 0.582, 0.5948], ["O", 0.9892, 0.6734, 0.4268], ["O", 0.2307, 0.4715, 0.6177], ["Y", 0.9139, 0.766, 0.7252], ["O", 0.0045, 0.0866, 0.2673], ["Y", 0.8247, 0.2582, 0.8776], ["O", 0.466, 0.8934, 0.4736], ["O", 0.4594, 0.6043, 0.6814], ["Y", 0.7156, 0.9269, 0.8269], ["O", 0.9883, 0.8347, 0.2722], ["O", 0.8493, 0.3477, 0.7973], ["O", 0.6723, 0.2825, 0.6661], ["Y", 0.1361, 0.2665, 0.8363], ["O", 0.4697, 0.2514, 0.4746], ["O", 0.2632, 0.8068, 0.3456], ["O", 0.9145, 0.1309, 0.8625], ["O", 0.7419, 0.4114, 0.4533], ["Y", 0.0966, 0.2688, 0.5682], ["Y", 0.783, 0.2284, 0.3452], ["Y", 0.1398, 0.9193, 0.3412], ["O", 0.7134, 0.9824, 0.6416], ["Y", 0.4847, 0.5787, 0.3208], ["O", 0.2998, 0.1249, 0.3096], ["O", 0.1772, 0.7915, 0.8668], ["O", 0.9017, 0.6681, 0.8056], ["O", 0.2658, 0.0139, 0.6713], ["O", 0.8984, 0.4867, 0.9013], ["Y", 0.9118, 0.0944, 0.4429], ["O", 0.4208, 0.3856, 0.2522], ["O", 0.14, 0.8888, 0.7666], ["O", 0.16, 0.5634, 0.4198], ["O", 0.1029, 0.2081, 0.7494], ["O", 0.459, 0.1494, 0.7786], ["O", 0.1248, 0.4466, 0.519], ["O", 0.7113, 0.3943, 0.2197], ["Y", 0.9095, 0.7964, 0.4702], ["O", 0.7767, 0.8957, 0.4812], ["Y", 0.2481, 0.1157, 0.5025], ["Y", 0.8298, 0.8986, 0.3151], ["O", 0.5925, 0.124, 0.5612], ["O", 0.5917, 0.8094, 0.2785], ["O", 0.8758, 0.1257, 0.544], ["O", 0.0306, 0.6923, 0.6534], ["Y", 0.7966, 0.9033, 0.5746], ["Y", 0.4212, 0.2154, 0.3874], ["O", 0.691, 0.6386, 0.4332], ["O", 0.7203, 0.6525, 0.3094], ["O", 0.1449, 0.4715, 0.858], ["Y", 0.434, 0.21, 0.6229], ["O", 0.8066, 0.6693, 0.5479], ["Y", 0.7837, 0.5232, 0.6209], ["Y", 0.2529, 0.4369, 0.446], ["Y", 0.5108, 0.9188, 0.3416], ["O", 0.3559, 0.7908, 0.6434], ["Y", 0.4351, 0.8995, 0.5643], ["Y", 0.0163, 0.5576, 0.8168], ["O", 0.6095, 0.1084, 0.2807], ["O", 0.3359, 0.4385, 0.7898], ["O", 0.7115, 0.0318, 0.7479], ["O", 0.4717, 0.8109, 0.8747], ["Y", 0.9053, 0.0648, 0.705], ["Y", 0.402, 0.9769, 0.8354], ["O", 0.5736, 0.7232, 0.7793], ["O", 0.8054, 0.8219, 0.8852], ["O", 0.5565, 0.7641, 0.5624], ["O", 0.2412, 0.9943, 0.4252], ["Y", 0.5351, 0.5159, 0.7405], ["Y", 0.6671, 0.2049, 0.7516], ["Y", 0.2436, 0.7934, 0.4435], ["O", 0.9614, 0.9336, 0.3871], ["Y", 0.9619, 0.4716, 0.4763], ["Y", 0.5439, 0.8284, 0.6996], ["O", 0.4696, 0.7122, 0.3823], ["Y", 0.2617, 0.1267, 0.7478], ["Y", 0.4431, 0.5392, 0.5941], ["Y", 0.346, 0.6332, 0.8137], ["O", 0.6105, 0.3505, 0.3371], ["O", 0.9211, 0.5307, 0.3116], ["O", 0.1846, 0.7424, 0.5337], ["O", 0.8915, 0.9201, 0.7746], ["O", 0.1973, 0.1038, 0.8423], ["O", 0.9909, 0.2581, 0.6531], ["O", 0.7538, 0.0199, 0.3632], ["Y", 0.109, 0.8947, 0.6038], ["Y", 0.613, 0.4761, 0.4999], ["Y", 0.7788, 0.5443, 0.3791], ["O", 0.8447, 0.251, 0.4376], ["O", 0.0225, 0.3198, 0.3385], ["O", 0.2857, 0.2565, 0.5753], ["Y", 0.5624, 0.7494, 0.466], ["O", 0.5715, 0.4308, 0.5886], ["Y", 0.5132, 0.2337, 0.2636], ["O", 0.6288, 0.0939, 0.8512], ["O", 0.1318, 0.2196, 0.469], ["O", 0.3449, 0.3773, 0.3722], ["Y", 0.2108, 0.4083, 0.7041], ["O", 0.4073, 0.8517, 0.7675], ["H", 0.0339, 0.0265, 0.2492], ["H", 0.5846, 0.8362, 0.2414], ["H", 0.4115, 0.4298, 0.2196], ["H", 0.7645, 0.3465, 0.2233], ["H", 0.7507, 0.7215, 0.8799], ["H", 0.1785, 0.7526, 0.9022], ["H", 0.8382, 0.5267, 0.8965], ["H", 0.4758, 0.8035, 0.9139]]}, "definitions": "The barrier for holes is the channel's valence edge less the insulator's, and that for electrons is the insulator's conduction edge less the channel's. By our own rule, the glass's valence edge passes over one filled level for every 20 anions, which in oxides usually puts it 0.2 to 0.7 eV under the highest, and with nitrogen can put it further. Its conduction edge passes over up to as many empty levels that are spread over fewer than ten atoms.", "notes_on_the_results": {"caveats": ["Half or more of this design's stacks partly crystallised, so its mean barriers aren't those of a wholly amorphous insulator."]}, "run_times": ["r²SCAN and HSE06 on the channel in our DFT code, 2 runs (3 to 12 atoms): 8 to 30 s each on 16 vCPUs (AMD EPYC, Intel Xeon).", "melt, quench and vibrations of the glass with PET-MAD, 6 runs (100 atoms): 794 to 1,457 s each on 4 vCPUs (AMD EPYC, Intel Xeon).", "r²SCAN relaxation of the glass in our DFT code, 6 runs (100 atoms): 71 to 793 s each on 16 vCPUs (AMD EPYC, Intel Xeon).", "levels of the glass in our DFT code, once with HSE06 and twice with dielectric-dependent PBE0, 6 runs (100 atoms): 268 to 374 s each on 16 vCPUs (AMD EPYC, Intel Xeon).", "melt and quench of the film with PET-MAD, 16 runs (122 atoms): 1,244 to 1,571 s each on 4 vCPUs (AMD EPYC).", "relaxation of the sheet on the film with PET-MAD and D3, 16 runs (158 atoms): 456 to 550 s each on 4 vCPUs (AMD EPYC).", "r²SCAN+rVV10 relaxation of the stack in our DFT code, 16 runs (158 atoms): 63 to 151 s each on 16 vCPUs (AMD EPYC)."]}